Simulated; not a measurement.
{"fragment": "CH", "formula": "CH", "covered_by": "Si*, 15 in the cell, or 12.8 a nm²", "face": "CoSi(100)", "about": "Part of a network of reactions for the thermal atomic layer deposition of CoSi on itself. The slab was cut from the crystal at rev-vdW-DF2's lattice (a = 4.419 Å), and is 7.5 Å thick, with its lowest 50% of atoms held and Co and Si outermost. In rev-vdW-DF2 it had the lowest surface energy, by only 1 to 3%, of 29 endings of 6 low-index faces that aren't polar, each in its smallest cell, at chemical potentials midway between those of the film's equilibria with its two neighbouring solids. In rev-vdW-DF2's tests of this slab with Cl, CO and an adatom, a finer k-mesh than the energies' moved an energy of adsorption by up to 0.008 eV (0.5%), a wider cell (where the site was the same) by 0.005 eV (0.3%), and more held layers by 0.01 eV (0.7%), where the percentages are of those energies' mean size. The clean slab has no moment in rev-vdW-DF2, but r²SCAN+rVV10 has a magnetic state that is 20 meV an atom lower, which isn't used.", "method": "Plane-wave PAW DFT in our DFT code. rev-vdW-DF2 made the structures and vibrations, from starts that learned potentials proposed, and r²SCAN+rVV10, optB88-vdW and RPBE are single points on those structures. optB88-vdW is close kin to rev-vdW-DF2, so their agreement shows little. RPBE has no dispersion, so it binds large fragments too weakly, to the slab and to each other. A star marks what is adsorbed. Energies are electronic, with no zero-point energy unless they say so. PET-MAD ran with D3 dispersion. The slab is Co48Si48, with its lowest 48 atoms held, in a cell of 1.17 nm² by 25 Å, with a dipole correction. Its k-mesh is 2×2 shifted for structures and 3×3 for energies, which are extrapolated from a Gaussian smearing of 0.2 eV. Each energy had a search for lower electronic states. rev-vdW-DF2's also tested for a magnet, and the other methods have spin only where it found one. In a bond or a structure the slab's atoms are marked (s) and the layer's (l), and z is from the slab's highest atom under the layer alone. Atoms count as bonded within 1.22 times the sum of their covalent radii plus 0.1 Å, and hollows of different stacking aren't told apart. Wavenumbers are with the slab held still, so by the reduced mass the stretch of a bond to one of its atoms is too low, by up to about half where that atom is much the lighter. The layer is held still too, so the stretch of a heavy atom's bond to one of its light atoms can be several times too low. The layer serves as the surface. Its atoms stay near their places in the lowest arrangement found in which all touch the slab, and none of the slab's moves by over about 1.8 Å. Each energy is taken against that layer alone. Whatever the equation names is added to the whole layer. Whether such a layer would form, or last at a process's temperature, isn't tested here.", "the_layer_alone_in_rev-vdW-DF2": {"copies_by_their_bonds": {"Si to 1 Co and 1 Si": 6, "Si to 1 Co": 6, "Si to 1 Co and 2 Si": 3}, "contacts_of_bonding_length_between_copies": {"Si–Si": 21}}, "known_errors": ["Against 9 binding energies of H, O and small molecules on Ru, Rh and Ir, derived from measurements, the mean absolute error was 0.33 eV (29% of the mean size) in rev-vdW-DF2, 0.49 (43%) in r²SCAN+rVV10, 0.33 (29%) in optB88-vdW and 0.29 (25%) in RPBE. In rev-vdW-DF2, all of them were too strong. RPBE's error is mostly that of NH₃ and two alkanes, which it binds too weakly or not at all. In rev-vdW-DF2, 7 differences between them of over 0.2 eV (0.61 on average) were 25% off, and 100% had the right sign. So rev-vdW-DF2 missed our pass mark (0.2 eV and 25%, with differences under 50% off and 85% right in sign). Trends between faces are barely tested. No measured case had a halogen, a precursor or a large ligand, or was on Mo or a compound.", "That check is of clean faces. Among spectators only two values were checked, water's binding among O on Ru and CO's barrier to burning among O on Rh (with 0.44 of a layer, against the measured 0.5), and the mean absolute error was 0.18 eV (20% of the mean size) in rev-vdW-DF2, 0.33 (37%) in r²SCAN+rVV10, 0.18 (21%) in optB88-vdW and 0.27 (30%) in RPBE. These are too few for a pass.", "A lower arrangement may exist. A fragment that is no step's reactant has seldom had such a start.", "Of 161 random states and tops on covered faces, a search twice as long from another seed found one lower by over 0.1 eV for 29 (18%), by 1.12 eV at most, and only a higher one for 25. It found one for 1 of the 2 that had none.", "In 14 random cases with no spin in the narrower cells, VASP's r²SCAN+rVV10 gave the saddles' heights over their two ends within 0.008 eV of this program's on average (1.0% of their mean size), and 0.04 eV at worst."], "search": "The learned potential PET-MAD relaxed 32 starts, and then 16 changes to the lowest. Another learned potential relaxed the lowest again, with more starts. DFT relaxed 5 of the proposed structures.", "reaction": "CH4(g) → CH* + 1.5 H2(g)", "its_energy_eV": {"covered": {"rev-vdW-DF2": 1.6, "r²SCAN+rVV10": 1.68, "optB88-vdW": 1.57, "RPBE": 1.83, "range": "0.26 eV, 16% of their mean size (0.11 eV without RPBE)", "signs": "agree"}, "clean": {"rev-vdW-DF2": 1.26, "r²SCAN+rVV10": 1.24, "optB88-vdW": 1.26, "RPBE": 1.71}}, "rise_from_the_clean_face_eV": {"rev-vdW-DF2": 0.34, "r²SCAN+rVV10": 0.44, "optB88-vdW": 0.3, "RPBE": 0.12, "range": "0.32 eV, 107% of their mean size (0.14 eV without RPBE)", "signs": "agree"}, "in_rev-vdW-DF2": {"bonded": "C to 2 Si", "bonded_on_the_clean_face": "C to 2 Co and 2 Si", "bonds_to_the_slab_Å": {"C1–Si(l)": [1.78, 1.81]}, "own_bonds_Å": {"C1–H2": 1.09}, "bader_charge_e": -1.72, "bader_charges_e": {"C1": -1.78, "H2": 0.06}, "work_function_eV": {"the_layer_alone": 4.51, "with_it": 4.56}, "wavenumbers_cm-1": "185 496 633 701 865 3098", "structure_Å": "C1 0.00 0.00 3.28; H2 -0.29 0.39 4.25; Si(l) -1.01 -0.76 1.98; Si(l) 1.28 0.45 2.12"}, "run_times": ["a search for a fragment's layers with the learned potential PET-MAD (120 atoms): 4,148 s on 16 vCPUs (AMD EPYC).", "anneals by molecular dynamics, and relaxations with a learned potential, and not DFT (111 atoms): 168 s on one shared H100.", "relaxations with a learned potential, and not DFT, 2 runs (111 to 113 atoms): 1 to 7 s each on one shared H100.", "rev-vdW-DF2 relaxation of a slab in our DFT code, 9 runs (111 to 113 atoms): 69 to 146 s each on 16 vCPUs (AMD EPYC, Intel Xeon).", "rev-vdW-DF2 single point on a slab in our DFT code, with a search for lower electronic states, 5 runs (111 to 113 atoms): 29 to 1,035 s each on 16 vCPUs (AMD EPYC, Intel Xeon).", "a search for a fragment's poses with the learned potential PET-MAD (113 atoms): 158 s on 16 vCPUs (Intel Xeon).", "r²SCAN+rVV10 single point on a slab in our DFT code, with a search for lower electronic states, 2 runs (111 to 113 atoms): 182 to 332 s each on 16 vCPUs (AMD EPYC, Intel Xeon).", "optB88-vdW single point on a slab in our DFT code, with a search for lower electronic states, 2 runs (111 to 113 atoms): 174 to 195 s each on 16 vCPUs (Intel Xeon).", "RPBE single point on a slab in our DFT code, with a search for lower electronic states, 2 runs (111 to 113 atoms): 45 to 119 s each on 16 vCPUs (AMD EPYC, Intel Xeon).", "rev-vdW-DF2 force constants of an adsorbate by finite differences in our DFT code (113 atoms): 296 s on 16 vCPUs (Intel Xeon)."]}